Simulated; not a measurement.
{"formula": "CdZnO2", "space_group": "Pna2_1", "property": "point defect", "of": {"defect": "interstitial Cd"}, "method": {"name": "DD-RSH-CAM supercell at one k-point, with the atoms held where r²SCAN left them after a search in PBEsol, and corrected for its size", "program": "VASP 6.6.1, with our DFT code for the band gap and the permittivities, and pydefect 0.10.1 for the correction"}, "notes": ["Those differ slightly, which adds to the error of any difference between the runs, and can by itself fail a check.", "Only its likeliest places were calculated, so a lower one may have been missed. Only the nearest neighbours are listed, so longer bonds may be left out.", "The remaining notes are on the crystal's structure and ground state.", "The gap of an oxide of Zn, Cd, In or tetravalent Sn in r²SCAN is often half the real one."], "caution": "Some of these results are doubtful; see the notes after them.", "structure": {"cell": {"a": 5.896, "b": 6.891, "c": 5.452}, "sites": [["Cd", "4a", 0.0898, 0.1229, 0], ["Zn", "4a", 0.0765, 0.6266, 0.0028], ["O", "4a", 0.0614, 0.6076, 0.3634], ["O", "4a", 0.1004, 0.1423, 0.4069]], "relaxed_in": "r²SCAN", "starting_structure": "a calculated one from the Alexandria database"}, "values": {"host_band_gap_eV": 2.46, "stable_charges": [2, 1, 0], "further_charges_may_be_stable": true, "transition_levels": [{"charges": "+2/+1", "above_valence_band_eV": 2.39, "below_conduction_band_eV": 0.07, "kind": "shallow donor"}, {"charges": "+1/0", "above_valence_band_eV": 2.44, "below_conduction_band_eV": 0.02, "kind": "shallow donor"}]}, "ground_state": {"method": "r²SCAN", "program": "our DFT code", "energy_above_hull_meV_per_atom": 41, "magnetic_order": "none"}, "notes_on_the_results": {"notes": ["Charges from +2 to 0 were calculated, in a supercell of 64 atoms whose images lie 10.6 Å apart. There, at one mean-value k-point, away from Γ, VASP relaxed six defect structures with PBEsol, and then, with r²SCAN, the best at each charge that the defect held. A relaxation stops, often at its first step in the second functional, once it is predicted to gain under 4 meV more in the first or 8 meV in the second, and that gain is counted. One that runs out of steps may have up to 50 meV left. The size correction (after Kumagai and Oba) uses a static permittivity of 10.1 to 11.1 by axis, from our DFT code's perturbation theory with r²SCAN. That functional gives this crystal a direct gap of only 0.48 eV, so the permittivity is a rough one, from a coarse k-mesh that avoids the points of high symmetry.", "VASP then ran DD-RSH-CAM on two of the defect's structures and on the perfect cell, with the atoms held. Those are the states that were stable in r²SCAN or might become so, and the hybrid hasn't tested any other charge. The valence-band top is the perfect cell's highest level, moved by r²SCAN's step from its k-point to the true top, and the gap of 2.5 eV is DD-RSH-CAM's by our DFT code. DD-RSH-CAM's share of exact exchange falls from 100% at short range to 17% at long range, which is the inverse of the crystal's electronic permittivity, and is half way between at 0.4 Å.", "As the Fermi level rises through the gap, the defect's charge goes from +2 to +1, then 0. (+2/+1) is shallow: no deeper state of its electron was found, and a hydrogen-like model with a calculated band mass of 0.13 free-electron masses binds it by roughly 0.067 eV. (+1/0) is shallow: no deeper state of its electron was found, and a hydrogen-like model with a calculated band mass of 0.13 free-electron masses binds it by roughly 0.017 eV. No negative state was found to be stable in the gap.", "Counting from the valence-band top, the study from r²SCAN's energies, in HSE06's gap of 1.6 eV, has (+2/+1) shallow, about 0.067 eV from the conduction-band bottom by a hydrogen-like model; (+1/0) shallow, about 0.017 eV from the conduction-band bottom by a hydrogen-like model.", "At a charge of +2, it has 6 O at 2.21 to 2.42 Å, 1 Zn at 2.57 Å and 2 Cd at 2.65 to 2.68 Å.", "In DD-RSH-CAM some of the charge is in a band at a charge of +1, so that state is left out.", "No run was made at a negative charge, since the search stops where PBEsol shows no level of the defect's own for more electrons, so such a state isn't ruled out.", "These further numbers aren't settled. A state at a charge of +1 isn't counted, since some of the charge is in a band. If it is counted, then by DD-RSH-CAM's own states, at +2 and +1, (+2/+1) lies 0.08 eV below the conduction-band bottom. The energy of so spread an electron depends on the cell. At its one k-point, the perfect crystal's lowest empty level lies 0.93 eV above the conduction-band bottom, and the electron gains up to 0.32 eV by exchange with itself.", "A shallow level's depth isn't the hybrid's own, since the model takes its mass and permittivity from the study in r²SCAN. In our tests on nine oxides of Zn, Cd or main-group metals, DD-RSH-CAM's gap was always wider than the measured one, by 0.7 eV on average. So this gap may be too wide, and levels may lie nearer one edge or both than is given.", "The remaining notes are on the crystal's structure and ground state.", "Learned potentials relaxed some other structures of this formula and put them higher, and DFT didn't calculate them, so one may still be lower."], "on_the_method": {"known_error": "This sort of defect wasn't checked systematically, but donors' levels deeper than 0.1 eV were 0.4 eV from measured ones on average, and anion vacancies' 0.2 eV."}}, "run_times": {"this_property": ["Our DFT code, r²SCAN DFPT permittivity and Born charges with their ground state (16 atoms, 160 k-points, further k-points of its own for the field's response): 3.2 min on 16 vCPUs (AMD EPYC).", "Our DFT code, RPA@r²SCAN dielectric matrix at one q-point with its ground state (16 atoms, 2 k-points, 924 empty bands, 150 eV screening cutoff): 21 s on 16 vCPUs (AMD EPYC).", "Our DFT code, DD-RSH-CAM single point (16 atoms, 90 k-points): 2.2 min on 16 vCPUs (AMD EPYC).", "Our DFT code, r²SCAN single point (16 atoms, 48 k-points): 11 s on 4 vCPUs (AMD EPYC).", "Our DFT code, HSE06 single point (16 atoms, 90 k-points): 1.8 min on 16 vCPUs (AMD EPYC).", "Our DFT code, r²SCAN single point with band energies (16 atoms, 108 k-points, bands at 4 k-points): 20 s on 4 vCPUs (AMD EPYC).", "Our DFT code, r²SCAN DFPT permittivity and Born charges with their ground state (16 atoms, 32 k-points): 2.6 min on 16 vCPUs (AMD EPYC).", "Our DFT code, r²SCAN DFPT Γ-point phonons with their ground state (16 atoms, 32 k-points): 14 min on 16 vCPUs (AMD EPYC).", "pydefect, finite-size charge corrections, 7 runs: 2 to 3 s each on 4 vCPUs, summing to 17 s.", "Its runs, timed or not, include those on the perfect crystal, and the semilocal search for the defect's structures."]}}